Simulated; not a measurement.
{"formula": "TiSe2", "space_group": "R-3m", "property": "Raman spectrum", "method": {"name": "harmonic modes at Γ, from force constants by displacements in r²SCAN+rVV10", "program": "The DFT code, with our own scripts for the modes and their symmetries", "known_error": "In our tests on 8 metals, half of 23 measured Raman lines were met within 2.1%, but three were 13 to 15% off."}, "notes": ["The lines' areas aren't calculated.", "The k-points can move a metal's low modes far: in our tests a denser mesh raised one by half in one metal, and made a large imaginary one real in another.", "Wavevectors q are in the reciprocal axes of the conventional cell."], "caution": "Some of these results are doubtful; see the notes after them.", "structure": {"cell": {"a": 3.541, "c": 20.071}, "sites": [["Ti", "3a", 0, 0, 0], ["Se", "6c", 0, 0, 0.4091]], "relaxed_in": "r²SCAN+rVV10", "starting_structure": "a calculated one from the Alexandria database"}, "values": {"lines_allowed_by_symmetry": 2, "strongest_line_cm-1": null, "strongest_line_percent_of_area": null, "strongest_line_efficiency_1e-9_per_cm_per_sr": null, "total_efficiency_1e-9_per_cm_per_sr": null, "lines": [{"frequency_cm-1": 142, "symmetry": "Eg", "kinetic_energy_and_motion": "Se 100%"}, {"frequency_cm-1": 202, "symmetry": "A1g", "kinetic_energy_and_motion": "Se 100%"}], "optical_modes_by_where_symmetry_allows_them": {"Raman": "A1g + Eg", "infrared": "A2u + Eu"}}, "ground_state": {"method": "r²SCAN+rVV10", "program": "dft", "energy_above_hull_meV_per_atom": 30, "magnetic_order": "none"}, "notes_on_the_results": {"notes": ["In r²SCAN+rVV10 the crystal has no gap, so any laser would be in resonance.", "Its harmonic spectrum, by frozen waves, has a mode of 62i cm⁻¹ at q = (1/2, 0, 1/2), so the crystal may distort at 0 K, and all of this is for the undistorted structure.", "The remaining notes are on the crystal's structure and ground state.", "The crystal lies 30 meV per atom above another structure of this formula, in space group P-3m1."]}, "run_times": {"this_property": ["r²SCAN+rVV10 finite-difference Γ-point phonons with their ground state (3 atoms, 3,200 k-points): 68 s on 16 vCPUs (Intel Xeon)."]}}